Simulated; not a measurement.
{"step": "CHNH2* → NH2* + CH*", "covered_by": "F*, 10 in the cell, or 9.7 a nm²", "face": "Ir(111)", "about": "Part of a network of reactions for the thermal atomic layer deposition of Ir on itself. The slab was cut from the crystal at rev-vdW-DF2's lattice (a = 3.859 Å), and is 11.1 Å thick, with its lowest 67% of atoms held. In rev-vdW-DF2's tests of this slab with Cl, CO and an adatom, a finer k-mesh than the energies' moved an energy of adsorption by up to 0.02 eV (1.0%), a wider cell (where the site was the same) by 0.05 eV (2.3%), and more held layers by 0.06 eV (2.9%), where the percentages are of those energies' mean size.", "method": "Plane-wave PAW DFT in our DFT code. rev-vdW-DF2 made the structures and vibrations, from starts that learned potentials proposed, and r²SCAN+rVV10, optB88-vdW and RPBE are single points on those structures. optB88-vdW is close kin to rev-vdW-DF2, so their agreement shows little. RPBE has no dispersion, so it binds large fragments too weakly, to the slab and to each other. A star marks what is adsorbed. Energies are electronic, with no zero-point energy unless they say so. PET-MAD ran with D3 dispersion. The slab is Ir96, with its lowest 64 atoms held, in a cell of 1.03 nm² by 27.5 Å, with a dipole correction. Its k-mesh is 2×2 shifted for structures and 3×3 shifted for energies, which are extrapolated from a Gaussian smearing of 0.2 eV. Each energy had a search for lower electronic states. rev-vdW-DF2's also tested for a magnet, and the other methods have spin only where it found one. In a bond or a structure the slab's atoms are marked (s) and the layer's (l), and z is from the slab's highest atom under the layer alone. Atoms count as bonded within 1.22 times the sum of their covalent radii plus 0.1 Å, and hollows of different stacking aren't told apart. Wavenumbers are with the slab held still, so by the reduced mass the stretch of a bond to one of its atoms is too low, by up to about half where that atom is much the lighter. The layer is held still too, so the stretch of a heavy atom's bond to one of its light atoms can be several times too low. The layer's copies are spectators, and whatever the equation names is added to them. Every structure has that same count, which stay whole on the slab but are arranged anew, and its energy is taken against the layer alone, as its own search arranged it, which needn't be the lowest way. What is added can squeeze the spectators into the rest of a small cell, which can cost more than on a wide face at this coverage. Only a metal atom that is added, bare or in a complex, may bond to spectators, and not if one of its ligands is their like. Any other bond to one counts as another species, and so as another step. Whether such a layer would form, or last at a process's temperature, isn't tested here. Each reactant and product is at its lowest found, in a cell of its own with the whole layer.", "the_layer_alone_in_rev-vdW-DF2": {"copies_by_their_bonds": {"F to 1 Ir": 10}}, "search": "The learned potential PET-MAD began 18 scans and 40 guesses with the bonds half made, tried tops in 112 further arrangements of the spectators, and refined the lowest. DFT tried 3 of its lowest paths, and a lower one may exist. Moves between sites, of the spectators too, are taken to be faster than the step.", "known_errors": ["Against 15 barriers of small molecules on Ru, Rh, Ir and NiAl, derived from measurements (three are those of functionals that match molecular beams, one of them RPBE), the mean absolute error was 0.41 eV (46% of the mean size) in rev-vdW-DF2, 0.50 (55%) in r²SCAN+rVV10, 0.35 (39%) in optB88-vdW and 0.16 (18%) in RPBE. On average rev-vdW-DF2 put the 7 from the gas 0.56 eV (77%) too low, the 5 splittings on the surface 0.29 eV (31%) too low and the 3 recombinations 0.28 eV (22%) too high. In rev-vdW-DF2, 29 differences between them of over 0.2 eV (0.87 on average) were 58% off, and 86% had the right sign. So rev-vdW-DF2 missed our pass mark (0.2 eV and 25%, with differences under 50% off and 85% right in sign). RPBE met it. Trends between faces are barely tested. No measured case had a halogen, a precursor or a large ligand, or was on Mo or a silicide.", "That check is of clean faces. Among spectators only two values were checked, water's binding among O on Ru and CO's barrier to burning among O on Rh (with 0.44 of a layer, against the measured 0.5), and the mean absolute error was 0.18 eV (20% of the mean size) in rev-vdW-DF2, 0.33 (37%) in r²SCAN+rVV10, 0.18 (21%) in optB88-vdW and 0.27 (30%) in RPBE. These are too few for a pass.", "A lower arrangement may exist. A fragment that is no step's reactant has seldom had such a start.", "Of 161 random states and tops on covered faces, a search twice as long from another seed found one lower by over 0.1 eV for 29 (18%), by 1.12 eV at most, and only a higher one for 25. It found one for 1 of the 2 that had none.", "In 14 random cases with no spin in the narrower cells, VASP's r²SCAN+rVV10 gave the saddles' heights over their two ends within 0.008 eV of this program's on average (1.0% of their mean size), and 0.04 eV at worst."], "outcome": "The top is a saddle that was converged on DFT's forces, with a negative curvature along its mode. DFT relaxations from its two sides gave the structures before and after it. Those could stop at 0.05 eV/Å, so either may be a shelf and no true minimum.", "top_above_the_reactants_eV": {"covered": {"rev-vdW-DF2": 1.43, "r²SCAN+rVV10": 1.5, "optB88-vdW": 1.4, "RPBE": 1.45, "range": "0.10 eV, 7% of their mean size (0.10 eV without RPBE)"}, "clean": {"rev-vdW-DF2": 1.09, "r²SCAN+rVV10": 1.14, "optB88-vdW": 1.05, "RPBE": 1.06}}, "top_above_the_products_eV": {"covered": {"rev-vdW-DF2": 1.06, "r²SCAN+rVV10": 1.15, "optB88-vdW": 1.02, "RPBE": 1.06, "range": "0.13 eV, 12% of their mean size (0.13 eV without RPBE)"}, "clean": {"rev-vdW-DF2": 1.39, "r²SCAN+rVV10": 1.52, "optB88-vdW": 1.32, "RPBE": 1.31}}, "reaction_energy_eV": {"covered": {"rev-vdW-DF2": 0.36, "r²SCAN+rVV10": 0.35, "optB88-vdW": 0.39, "RPBE": 0.39, "range": "0.04 eV, 11% of their mean size (0.04 eV without RPBE)", "signs": "agree"}, "clean": {"rev-vdW-DF2": -0.3, "r²SCAN+rVV10": -0.38, "optB88-vdW": -0.27, "RPBE": -0.25}}, "rise_of_the_top_from_the_clean_face_eV": {"rev-vdW-DF2": -0.75, "r²SCAN+rVV10": -0.78, "optB88-vdW": -0.75, "RPBE": -0.49, "range": "0.29 eV, 42% of their mean size (0.03 eV without RPBE)", "signs": "agree"}, "rates": {"about": "By transition-state theory, at kT/h over the highest in free energy of the top and the two sides, with no tunnelling, diffusion or count of equivalent paths. Where two fragments meet, a constant is per site, and is to be multiplied by both coverages. The adsorbate's atoms vibrate harmonically on a rigid slab, with imaginary modes and those under 50 cm⁻¹ raised to that, which understates the entropy of what is loosely bound. They leave out the layer's own vibrations and the entropy of its arrangements.", "°C": [200, 300, 400], "forward": {"rev-vdW-DF2_zero_point_change_to_the_top_eV": -0.13, "rev-vdW-DF2_prefactor_over_the_top_at_300_°C_per_s": "2.1e+13", "log10_rate_constant_per_s": {"rev-vdW-DF2": [-0.6, 1.9, 3.7], "r²SCAN+rVV10": [-1.4, 1.2, 3.1], "optB88-vdW": [-0.4, 2.1, 3.8], "RPBE": [-0.9, 1.7, 3.5], "range": [1.0, 0.9, 0.7], "range_without_RPBE": [1.0, 0.9, 0.7]}}, "backward": {"rev-vdW-DF2_zero_point_change_to_the_top_eV": -0.06, "rev-vdW-DF2_prefactor_over_the_top_at_300_°C_per_s": "1.7e+13", "log10_rate_constant_per_s": {"rev-vdW-DF2": [2.4, 4.4, 5.7], "r²SCAN+rVV10": [1.5, 3.6, 5.1], "optB88-vdW": [2.9, 4.8, 6.1], "RPBE": [2.5, 4.4, 5.8], "range": [1.4, 1.2, 1.0], "range_without_RPBE": [1.4, 1.2, 1.0]}}}, "in_rev-vdW-DF2": {"apart": {"CHNH2*": "C to 2 Ir; N to 1 Ir", "CH*": "C to 3 Ir", "NH2*": "N to 2 Ir"}, "along_the_path": {"before": {"eV_against_the_top_on_the_structures_mesh": -1.37, "parting_C1–N3_Å": 1.46, "bonded": "C to 2 Ir; N to 1 Ir"}, "top": {"eV_against_the_top_on_the_structures_mesh": 0.0, "parting_C1–N3_Å": 2.27, "bonded": "C to 2 Ir; N to 1 Ir"}, "after": {"eV_against_the_top_on_the_structures_mesh": -0.62, "parting_C1–N3_Å": 3.29, "bonded": "C to 3 Ir; N to 1 Ir"}}, "at_the_top": {"bonds_to_the_slab_Å": {"C1–Ir(s)": [1.97, 1.97], "N3–Ir(s)": [1.96]}, "own_bonds_Å": {"C1–H2": 1.1, "N3–H4": 1.03, "N3–H5": 1.03}, "bader_charge_e": -0.1, "bader_charges_e": {"C1": -0.29, "H2": 0.17, "N3": -0.9, "H4": 0.47, "H5": 0.46}, "work_function_eV": {"the_layer_alone": 8.0, "with_it": 7.28}, "wavenumbers_cm-1": "433i 165 268 449 532 553 655 704 727 749 879 1399 3047 3205 3351", "to_the_nearest_spectators_Å": ["H4–F(l) 1.91", "H5–F(l) 1.91", "N3–F(l) 3.04"], "structure_Å": "C1 0.00 0.00 1.42; H2 0.26 0.19 2.47; N3 -1.91 -1.11 1.92; H4 -1.64 -1.96 2.42; H5 -2.50 -0.43 2.42; Ir(s) 0.52 -1.27 0.01; Ir(s) -0.85 1.04 -0.02; Ir(s) -2.24 -1.29 -0.01; F(l) -0.86 -3.64 1.91; F(l) -3.60 1.04 1.91; F(l) -3.59 -3.64 1.89"}}, "run_times": ["a search for a fragment's layers with the learned potential PET-MAD (118 atoms): 2,085 s on 16 vCPUs (AMD EPYC).", "anneals by molecular dynamics, and relaxations with a learned potential, and not DFT (106 atoms): 127 s on one shared H100.", "relaxations with a learned potential, and not DFT (106 atoms): 1 s on one shared H100.", "rev-vdW-DF2 relaxation of a slab in our DFT code, 4 runs (106 atoms): 62 to 95 s each on 16 vCPUs (AMD EPYC).", "rev-vdW-DF2 single point on a slab in our DFT code, with a search for lower electronic states, 3 runs (106 to 111 atoms): 51 to 827 s each on 16 vCPUs (AMD EPYC, Intel Xeon).", "a search for a fragment's poses with the learned potential PET-MAD (101 atoms): 193 s on 16 vCPUs (AMD EPYC).", "a search for a step's saddles with the learned potential PET-MAD, 2 runs (101 to 111 atoms): 812 to 1,389 s each on 16 vCPUs (AMD EPYC).", "a search for a fragment's poses among spectators with the learned potential PET-MAD (111 atoms): 258 s on 16 vCPUs (Intel Xeon).", "rev-vdW-DF2 search for a saddle and its ends in our DFT code, with the learned potential PET-MAD choosing the steps (111 atoms): 1,279 s on 16 vCPUs (AMD EPYC).", "r²SCAN+rVV10 single point on a slab in our DFT code, with a search for lower electronic states, 2 runs (106 to 111 atoms): 230 to 325 s each on 16 vCPUs (AMD EPYC).", "optB88-vdW single point on a slab in our DFT code, with a search for lower electronic states, 2 runs (106 to 111 atoms): 83 to 100 s each on 16 vCPUs (AMD EPYC).", "RPBE single point on a slab in our DFT code, with a search for lower electronic states, 2 runs (106 to 111 atoms): 55 to 100 s each on 16 vCPUs (AMD EPYC, Intel Xeon).", "rev-vdW-DF2 force constants of an adsorbate by finite differences in our DFT code (111 atoms): 1,458 s on 16 vCPUs (Intel Xeon)."]}